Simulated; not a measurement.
{"material": "amorphous SiO₂/largely crystalline HfO₂ with an oxide layer of 75% Mo and 25% Ba", "family": "dipole layers between amorphous silica and largely crystalline hafnia", "design": {"dopant": "Mo", "codopant": "Ba", "share": 25}, "added_cations_1e14_per_cm2": {"Ba": 1.81, "Mo": 5.44}, "method": "Learned potentials made this structure. NEP89 quenched the two films, and PET-MAD relaxed them, and then, with every mass set to 25 u, melted the middle of the stack at 5000 K, held it at 3200 K for 4.5 ps, cooled it to 1400 K in 9 ps and then to 100 K, and relaxed it. r²SCAN at 500 eV (PAW, Γ point, dipole correction) then relaxed it for up to 12 steps, towards 0.12 eV/Å. Atoms tagged 0 stayed where the potentials put them, and those tagged 2 moved as one body. The undoped stacks' and crystalline oxides' values were calculated beforehand in the DFT code, with the same PAW files. A threshold shift is the vacuum step of a blank, which is the same stack with a layer of HfO₂, less this stack's.", "check_against_measurements": "This method missed its check: for six elements, differences between mean shifts were 0.32 V off, where 0.25 was allowed and predicting no change gives 0.44. That supports a large change's direction, and not its size. The other quantities are unchecked. No measured shift was compared for Ba. No measured shift was compared for Mo.", "limits": "There is no silicon channel, gate metal or fixed charge, and the layer was put at the interface by hand. The potentials have no explicit long-range electrostatics. PET-MAD's energies favour large dipoles more than r²SCAN's do, so it probably exaggerates differences between layers. The slab's free faces can set its gap. The melt's height is fixed by an assumed volume for each oxide, which the added thickness mostly repeats.", "note": "This is one small glass. Its step scatters from glass to glass by 0.6 to 1.2 V, depending on the layer, so only the mean of many is a prediction. A state's shares are as the DFT code divides it among the atoms, and another division would give other shares.", "zero_of_the_shifts": "The blank only adds HfO₂ to HfO₂, which should shift nothing, yet its vacuum step lies 0.26 ± 0.05 V from that of the stack with no layer, for an unknown cause. So the zero of these shifts is unsure by about that much, and those from the blank were mostly more negative than the measured ones.", "threshold_shift_of_all_cells_V": {"mean": -0.727, "standard_error": 0.089, "cells": 125, "mean_from_the_stack_with_no_layer": -0.458}, "r2SCAN": {"vacuum_step_hafnia_less_silica_eV": -3.183, "slab_gap_eV": 1.611, "highest_filled_state_shares": {"Si": 0.05, "O": 0.95, "Hf": 0.0, "Mo": 0.0, "Ba": 0.0}, "lowest_empty_state_shares": {"Si": 0.0, "O": 0.42, "Hf": 0.02, "Mo": 0.55, "Ba": 0.01}, "threshold_shift_V": 1.405, "largest_force_left_eV_per_angstrom": 0.106, "dopants": {"Ba": {"effective_coordination_number": 5.72, "oxygen_bond_angstrom": 2.771, "share_of_its_oxygens_on_Si": 0.38, "share_of_its_oxygens_on_Hf": 0.15}, "Mo": {"effective_coordination_number": 3.86, "oxygen_bond_angstrom": 1.774, "share_of_its_oxygens_on_Si": 0.09, "share_of_its_oxygens_on_Hf": 0.32}}, "Si_O_Si_bridges": 47, "oxygens_on_one_Si": 3, "O_O_bonds": 0}, "structure_from_the_learned_potentials": {"cell_angstrom": [10.5, 10.5, 31.0], "elements": "Si O O Si O O O O O O O O O O Si O O O O Si O Si O Si O O O Si O O Si O Si Si O O O O O Si O O Si Si Si Si Si O O O O O O Si Si O O O Si Si Si Si O O O O O O Si Si O O O O O Hf O O Hf Hf O O O Hf Hf O Hf O Hf O O Hf O O O O O O O O O O Hf Hf O Hf O Hf Hf Hf O O Hf O O O O O O O O Hf O O O O O O Hf O O Hf O Hf Hf O Hf O Hf Hf Hf O O O O Mo O O O O O O O Mo Ba O O O Mo Mo O O O Mo O O O Ba Mo O O O", "tags": "0110000011001011011111110101001001100110111010111110011011000011000001101222211212122212221112222212212111211111211122111211212112221111222121221111111111111111111111111111", "positions_angstrom": [[5.218, 5.362, 8.19], [1.19, 5.891, 11.655], [8.222, 3.784, 9.425], [4.324, 3.213, 6.301], [1.137, 1.319, 6.117], [6.629, 0.207, 6.32], [0.399, 10.289, 8.271], [4.559, 6.758, 7.631], [2.708, 3.817, 10.299], [2.748, 1.056, 13.016], [2.836, 3.386, 5.659], [2.194, 7.564, 6.847], [0.778, 8.049, 10.126], [7.838, 1.337, 8.437], [1.809, 2.596, 9.584], [9.562, 5.916, 10.195], [4.456, 1.588, 6.43], [9.076, 9.345, 9.984], [5.254, 7.318, 11.774], [9.163, 1.481, 12.304], [5.306, 5.528, 9.79], [3.892, 10.328, 9.405], [4.91, 9.614, 13.261], [6.632, 3.109, 12.136], [0.028, 6.51, 5.699], [8.909, 10.388, 12.548], [10.154, 7.907, 7.852], [0.039, 6.891, 11.017], [5.563, 3.87, 5.425], [4.366, 4.037, 7.724], [1.531, 2.003, 12.459], [4.326, 9.26, 6.479], [7.028, 4.199, 6.127], [9.625, 4.594, 9.235], [9.467, 7.74, 11.998], [3.38, 8.829, 8.843], [7.637, 2.713, 6.335], [4.528, 9.842, 10.837], [5.564, 2.506, 13.224], [1.472, 2.885, 6.396], [3.75, 5.334, 12.032], [7.02, 9.059, 11.605], [5.422, 8.939, 11.818], [0.607, 7.782, 6.529], [2.338, 4.684, 11.606], [0.201, 0.11, 6.65], [8.636, 9.116, 11.542], [0.953, 9.446, 12.665], [0.038, 1.825, 13.134], [8.083, 2.637, 12.816], [2.947, 1.126, 9.37], [1.792, 2.91, 7.987], [9.182, 0.542, 6.338], [5.184, 5.733, 11.389], [7.918, 2.241, 9.758], [9.522, 5.233, 7.748], [6.565, 2.337, 10.704], [1.273, 1.748, 10.922], [10.381, 8.952, 9.084], [7.81, 1.194, 6.835], [5.103, 0.162, 6.871], [3.623, 8.076, 7.418], [0.302, 3.625, 9.681], [9.083, 1.618, 10.698], [5.194, 0.178, 8.479], [0.514, 9.245, 5.815], [6.644, 5.122, 7.422], [0.252, 3.848, 5.923], [9.777, 5.136, 6.161], [3.733, 0.104, 13.874], [1.858, 3.606, 12.783], [8.309, 4.967, 5.439], [7.165, 4.5, 21.936], [5.427, 8.379, 23.75], [5.428, 5.66, 23.566], [1.93, 6.914, 25.147], [1.929, 5.661, 23.566], [3.824, 5.129, 18.276], [8.924, 5.815, 21.425], [5.425, 1.659, 25.139], [7.475, 2.476, 18.389], [3.675, 0.366, 25.504], [2.276, 2.296, 20.679], [7.176, 9.497, 24.036], [0.177, 4.252, 24.053], [1.924, 3.134, 23.757], [0.167, 8.381, 20.167], [7.173, 2.806, 25.573], [8.924, 1.659, 25.142], [8.926, 3.137, 23.76], [1.124, 7.153, 14.183], [3.66, 3.66, 19.835], [5.077, 2.209, 20.357], [7.176, 8.061, 25.57], [1.92, 0.411, 23.552], [8.93, 5.665, 23.572], [8.923, 0.412, 23.553], [1.928, 8.381, 23.749], [8.942, 9.734, 19.913], [0.174, 2.806, 25.575], [5.425, 0.408, 23.552], [3.671, 4.602, 21.783], [3.676, 4.249, 24.046], [1.797, 0.542, 21.424], [0.145, 6.998, 21.694], [5.42, 6.012, 21.435], [3.678, 8.063, 25.568], [1.938, 5.973, 21.457], [7.016, 3.331, 20.218], [0.358, 3.311, 20.244], [7.206, 7.022, 21.641], [3.688, 7.196, 21.634], [5.427, 6.913, 25.148], [1.572, 5.93, 16.71], [3.689, 10.07, 21.765], [0.168, 9.676, 21.905], [7.173, 0.364, 25.509], [3.68, 5.618, 25.521], [1.847, 9.796, 19.906], [1.777, 1.562, 15.896], [7.614, 8.568, 17.777], [3.677, 9.497, 24.032], [3.486, 8.049, 17.993], [7.373, 1.681, 21.319], [7.178, 5.618, 25.526], [10.199, 2.217, 18.567], [8.928, 8.384, 23.758], [10.448, 1.677, 21.363], [8.916, 0.407, 21.488], [5.427, 3.133, 23.754], [0.185, 5.618, 25.529], [1.923, 1.659, 25.14], [0.208, 4.482, 21.937], [5.537, 0.526, 21.343], [7.222, 8.386, 20.079], [5.512, 9.803, 19.806], [0.178, 9.499, 24.034], [0.172, 0.364, 25.509], [8.93, 6.916, 25.154], [3.645, 8.511, 20.022], [7.176, 4.251, 24.051], [2.849, 2.727, 18.167], [3.674, 2.807, 25.57], [0.181, 8.062, 25.568], [5.561, 4.655, 19.927], [5.908, 2.736, 15.081], [1.902, 7.31, 19.904], [3.736, 0.25, 17.548], [8.94, 4.215, 20.063], [8.954, 0.191, 16.995], [4.207, 6.574, 15.839], [6.971, 1.59, 15.857], [4.489, 3.159, 16.164], [1.101, 8.87, 14.241], [0.056, 4.843, 14.783], [0.004, 8.358, 18.001], [6.333, 4.716, 12.01], [10.212, 9.378, 15.306], [3.249, 1.719, 16.751], [8.881, 1.923, 17.382], [9.303, 2.992, 16.099], [8.932, 7.168, 19.859], [9.039, 7.159, 15.972], [9.202, 8.611, 16.878], [2.806, 9.488, 14.709], [5.451, 7.347, 19.833], [1.777, 4.679, 19.885], [5.305, 9.092, 16.39], [3.185, 6.383, 17.222], [4.433, 0.92, 15.078], [6.783, 4.184, 15.064], [7.152, 9.672, 21.859]]}, "structure_after_r2SCAN": {"cell_angstrom": [10.5, 10.5, 31.0], "elements": "Si O O Si O O O O O O O O O O Si O O O O Si O Si O Si O O O Si O O Si O Si Si O O O O O Si O O Si Si Si Si Si O O O O O O Si Si O O O Si Si Si Si O O O O O O Si Si O O O O O Hf O O Hf Hf O O O Hf Hf O Hf O Hf O O Hf O O O O O O O O O O Hf Hf O Hf O Hf Hf Hf O O Hf O O O O O O O O Hf O O O O O O Hf O O Hf O Hf Hf O Hf O Hf Hf Hf O O O O Mo O O O O O O O Mo Ba O O O Mo Mo O O O Mo O O O Ba Mo O O O", "tags": "0110000011001011011111110101001001100110111010111110011011000011000001101222211212122212221112222212212111211111211122111211212112221111222121221111111111111111111111111111", "positions_angstrom": [[5.218, 5.362, 8.19], [1.192, 5.87, 11.652], [8.227, 3.778, 9.446], [4.324, 3.213, 6.301], [1.137, 1.319, 6.117], [6.629, 0.207, 6.32], [0.399, 10.289, 8.271], [4.559, 6.758, 7.631], [2.72, 3.797, 10.299], [2.749, 1.017, 13.033], [2.836, 3.386, 5.659], [2.194, 7.564, 6.847], [0.779, 8.05, 10.131], [7.838, 1.337, 8.437], [1.821, 2.584, 9.576], [9.562, 5.904, 10.203], [4.456, 1.588, 6.43], [9.073, 9.338, 9.985], [5.275, 7.281, 11.779], [9.182, 1.462, 12.295], [5.31, 5.494, 9.797], [3.894, 10.323, 9.396], [4.896, 9.55, 13.244], [6.657, 3.086, 12.152], [0.028, 6.51, 5.699], [8.918, 10.373, 12.547], [10.154, 7.907, 7.852], [0.044, 6.881, 11.007], [5.563, 3.87, 5.425], [4.366, 4.037, 7.724], [1.546, 1.974, 12.451], [4.326, 9.26, 6.479], [7.028, 4.199, 6.127], [9.628, 4.586, 9.23], [9.473, 7.729, 12.0], [3.38, 8.829, 8.843], [7.637, 2.713, 6.335], [4.548, 9.822, 10.825], [5.612, 2.469, 13.267], [1.472, 2.885, 6.396], [3.755, 5.31, 12.037], [7.03, 9.03, 11.634], [5.428, 8.902, 11.793], [0.607, 7.782, 6.529], [2.343, 4.67, 11.595], [0.201, 0.11, 6.65], [8.641, 9.1, 11.538], [0.936, 9.414, 12.706], [0.057, 1.805, 13.131], [8.115, 2.63, 12.827], [2.95, 1.12, 9.383], [1.792, 2.91, 7.987], [9.182, 0.542, 6.338], [5.19, 5.7, 11.39], [7.924, 2.232, 9.758], [9.522, 5.233, 7.748], [6.579, 2.312, 10.728], [1.275, 1.731, 10.919], [10.381, 8.952, 9.084], [7.81, 1.194, 6.835], [5.103, 0.162, 6.871], [3.623, 8.076, 7.418], [0.308, 3.623, 9.683], [9.094, 1.608, 10.696], [5.194, 0.178, 8.479], [0.514, 9.245, 5.815], [6.644, 5.122, 7.422], [0.252, 3.848, 5.923], [9.777, 5.136, 6.161], [3.729, 0.036, 13.864], [1.877, 3.578, 12.779], [8.309, 4.967, 5.439], [7.207, 4.267, 21.97], [5.476, 8.158, 23.785], [5.477, 5.439, 23.6], [1.979, 6.693, 25.182], [1.978, 5.44, 23.6], [3.866, 4.935, 18.318], [8.978, 5.584, 21.455], [5.474, 1.438, 25.174], [7.516, 2.354, 18.361], [3.724, 0.145, 25.538], [2.33, 2.076, 20.727], [7.225, 9.275, 24.071], [0.226, 4.03, 24.088], [1.973, 2.913, 23.792], [0.222, 8.15, 20.199], [7.223, 2.585, 25.608], [8.973, 1.438, 25.176], [8.976, 2.916, 23.795], [1.14, 7.076, 14.165], [3.714, 3.438, 19.86], [5.133, 1.988, 20.396], [7.225, 7.839, 25.604], [1.969, 0.189, 23.587], [8.98, 5.444, 23.606], [8.973, 0.191, 23.587], [1.978, 8.16, 23.784], [9.0, 9.497, 19.96], [0.224, 2.584, 25.61], [5.474, 0.187, 23.586], [3.723, 4.374, 21.826], [3.726, 4.028, 24.081], [1.849, 0.32, 21.451], [0.194, 6.773, 21.728], [5.476, 5.782, 21.469], [3.728, 7.841, 25.603], [1.987, 5.741, 21.491], [7.069, 3.109, 20.227], [0.407, 3.079, 20.261], [7.266, 6.794, 21.666], [3.736, 6.967, 21.674], [5.477, 6.691, 25.183], [1.71, 5.769, 16.643], [3.746, 9.843, 21.797], [0.223, 9.452, 21.945], [7.223, 0.143, 25.543], [3.729, 5.396, 25.555], [1.896, 9.576, 19.943], [1.841, 1.496, 15.876], [7.666, 8.349, 17.82], [3.727, 9.276, 24.067], [3.566, 7.855, 18.026], [7.437, 1.443, 21.293], [7.227, 5.396, 25.561], [10.24, 2.065, 18.556], [8.977, 8.162, 23.793], [10.496, 1.437, 21.353], [8.967, 0.171, 21.52], [5.476, 2.912, 23.789], [0.234, 5.397, 25.564], [1.973, 1.438, 25.175], [0.264, 4.249, 21.973], [5.596, 0.3, 21.359], [7.28, 8.15, 20.088], [5.576, 9.595, 19.824], [0.228, 9.278, 24.069], [0.221, 0.143, 25.544], [8.979, 6.695, 25.189], [3.698, 8.283, 20.063], [7.226, 4.03, 24.086], [2.912, 2.508, 18.216], [3.724, 2.585, 25.604], [0.231, 7.841, 25.602], [5.618, 4.437, 19.955], [5.991, 2.605, 15.12], [1.959, 7.085, 19.941], [3.759, 0.062, 17.475], [8.992, 3.986, 20.117], [8.963, 0.002, 17.092], [4.379, 6.399, 15.894], [7.031, 1.405, 15.854], [4.592, 3.0, 16.252], [1.113, 8.789, 14.257], [0.068, 4.712, 14.722], [0.058, 8.151, 18.047], [6.331, 4.688, 12.048], [10.224, 9.236, 15.366], [3.312, 1.573, 16.74], [8.921, 1.757, 17.368], [9.368, 2.777, 16.059], [8.992, 6.924, 19.89], [9.126, 6.97, 16.015], [9.263, 8.421, 16.919], [2.814, 9.421, 14.719], [5.502, 7.128, 19.884], [1.828, 4.452, 19.924], [5.364, 8.942, 16.321], [3.298, 6.198, 17.231], [4.466, 0.827, 15.064], [6.894, 4.032, 15.177], [7.203, 9.449, 21.895]]}, "run_times": ["melt and quench of 2 cells with the learned potential PET-MAD, 64 runs (172 atoms): 2,215 to 5,011 s each on 4 vCPUs (AMD EPYC, Intel Xeon).", "r²SCAN relaxation, 128 runs (172 atoms): 112 to 2,247 s each on 16 vCPUs (AMD EPYC, Intel Xeon).", "HSE06 single point, 4 runs (172 atoms): 556 to 752 s each on 16 vCPUs (AMD EPYC, Intel Xeon)."]}